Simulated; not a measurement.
{"formula": "SrTiO3", "space_group": "I4/mcm", "property": "point defect", "of": {"defect": "interstitial H"}, "method": {"name": "r²SCAN supercell at one k-point, searched from several starting structures in PBEsol, corrected for its size, and set against HSE06's band edges", "program": "VASP 6.6.1, with our DFT code for the band edges and the permittivity, and pydefect 0.10.1 for the correction", "known_error": "Hydrogen's levels were 0.07 eV from measured ones on average in eight semiconductors, though in wide gaps it came out deep where a shallow state is also seen; formation energies were 0.5 eV off for Schottky and Frenkel pairs, nearly all in halides, and a like calculation of neutral oxygen vacancies was 0.8 eV off."}, "notes": ["Only its likeliest places were calculated, so a lower one may have been missed. Only the nearest neighbours are listed, so longer bonds may be left out. In such a compound of Ti, HSE06's gap may be too wide as well as too narrow, and the levels' depths err with it. The edges' error also passes into the formation energies of charged states, and of those with a shallow or localised carrier.", "The remaining notes are on the crystal's structure and ground state.", "The gap in r²SCAN is typically 20 to 30% too narrow, by our tests."], "caution": "Some of these results are doubtful; see the notes after them.", "structure": {"cell": {"a": 5.518, "c": 7.827}, "sites": [["Sr", "4b", 0, 0.5, 0.25], ["Ti", "4c", 0, 0, 0], ["O", "4a", 0, 0, 0.25], ["O", "8h", 0.2333, 0.7333, 0]], "relaxed_in": "r²SCAN", "starting_structure": "a calculated one from the Materials Project"}, "values": {"host_band_gap_eV": 3.39, "stable_charges": [1, 0], "transition_levels": [{"charges": "+1/0", "above_valence_band_eV": 3.38, "below_conduction_band_eV": 0.0, "kind": "shallow donor"}], "formation_energy_with_fermi_level_at_valence_band_top_eV": {"+1": -1.23, "0": 2.15}, "formation_energy_with_fermi_level_in_mid_gap_eV": 0.46, "growth_for_these_energies": {"favours_the_defect": "most", "chemical_potentials_from_elements_at_0_K_eV": {"H": -0.71}, "in_equilibrium_with": ["H₂ gas at 1000 K and 1 bar"]}}, "ground_state": {"method": "r²SCAN", "program": "our DFT code", "energy_above_hull_meV_per_atom": 0, "magnetic_order": "none"}, "notes_on_the_results": {"notes": ["By its imaginary polar vibration the perfect crystal would distort at 0 K, and these numbers are for the undistorted form.", "Charges from +1 to −1 were calculated, in a supercell of 60 atoms whose images lie 9.6 Å apart. There, at one mean-value k-point, away from Γ, VASP relaxed twelve defect structures with PBEsol, and then, with r²SCAN, the best at each charge that the defect held. A relaxation stops, often at its first step in the second functional, once it is predicted to gain under 4 meV more in the first or 8 meV in the second, and that gain is counted. One that runs out of steps may have up to 50 meV left. The size correction (after Kumagai and Oba) uses a static permittivity taken as over 200. In our DFT code's perturbation theory with r²SCAN a polar vibration is imaginary, at 88i cm⁻¹, so the crystal has no static permittivity of its own, and that vibration is taken as real and very soft.", "Aligned by the mean electrostatic potential, HSE06's valence-band top lies 0.70 eV below r²SCAN's, and its conduction-band bottom 0.40 eV above r²SCAN's, whose gap is 2.29 eV with the supercell's settings. Unless it is said below, a deep level stays put while those edges move, so its depth changes by that edge's shift.", "The level (+1/0) is shallow: no deeper state of its electron was found by a search that began in PBEsol, and a hydrogen-like model with a calculated band mass of 0.84 free-electron masses binds it by under 0.01 eV.", "At a charge of +1, it has 1 O at 0.97 Å.", "With the Fermi level at the valence-band top, the formation energy is 6.37 eV at a charge of −1. By these runs that charge is never stable, and in a larger cell the defect may not keep it.", "H₂ is taken as no richer than at 1000 K and 1 bar, and all else is at 0 K. Steam and hydrogen's other gaseous compounds are counted only as solids at 0 K, so in a crystal that hydrogen reduces easily the true formation energy is higher. With the Fermi level less than 1.23 eV above the valence-band top its energy is below zero, so it would form until it had pushed the Fermi level back."]}, "run_times": {"this_property": ["Our DFT code, r²SCAN single point, 2 runs (10 atoms): 5 s (75 k-points) and 8 s (7×7×7 k-mesh) on 4 vCPUs (AMD EPYC).", "Our DFT code, HSE06 single point with band energies (10 atoms, 75 k-points, bands at 3 k-points): 20 s on 16 vCPUs (AMD EPYC).", "Our DFT code, r²SCAN single point with band energies (10 atoms, 6×6×6 k-mesh, bands at 4 k-points): 7 s on 4 vCPUs (AMD EPYC).", "Our DFT code, r²SCAN DFPT Γ-point phonons, permittivity and Born charges with their ground state (10 atoms, 5×5×5 k-mesh, further k-points of its own for the field's response): 16 s on 16 vCPUs (AMD EPYC).", "pydefect, finite-size charge corrections, 14 runs: 2 to 3 s each on 4 vCPUs (AMD EPYC), summing to 37 s.", "Its runs, timed or not, include those on the perfect crystal, and any on an element, but not those behind its hull of competing phases."]}}